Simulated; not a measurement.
{"formula": "NbTe4Br", "space_group": "C2/c", "property": "Bader charges", "method": {"name": "r²SCAN+rVV10, with Bader's analysis of the density", "program": "our DFT code", "known_error": "In our tests on over 100 crystals, our DFT code's and VASP's mean charges of an element differed by 0.01 e in the median, and by about 0.3 e at most, in perchlorates, where our DFT code's match a calculation with all the electrons."}, "notes": ["Sites are numbered by element in the order of the structure's list, and are given only where an element's atoms differ by 0.05 e or more.", "A Bader charge is not an oxidation state: in a salt it's usually smaller, and in an alloy it also counts how the atoms share the space.", "Our own script averages the atoms' charges, and gives any maximum of the density on a bond between two like atoms of a non-metal or metalloid to those atoms.", "The values leave out spin–orbit coupling."], "caution": "The crystal's structure or ground state is in some doubt; see the notes after the results.", "values": {"mean_charges_e": {"Nb": 1.23, "Te": -0.18, "Br": -0.53}, "charges_of_unlike_sites_e": {"Te1": -0.27, "Te2": -0.09}, "mean_basin_volumes_Å3": {"Nb": 14.5, "Te": 34.0, "Br": 33.4}}, "structure": {"cell": {"a": 8.894, "b": 13.27, "c": 6.696, "beta": 111.37}, "sites": [["Nb", "4e", 0, 0.0006, 0.25], ["Te", "8f", 0.0629, 0.1708, 0.5317], ["Te", "8f", 0.2457, 0.0825, 0.1183], ["Br", "4e", 0, 0.4224, 0.25]], "relaxed_in": "r²SCAN+rVV10", "starting_structure": "a calculated one from the Alexandria database"}, "ground_state": {"method": "r²SCAN+rVV10", "program": "our DFT code", "energy_above_hull_meV_per_atom": 18, "magnetic_order": "none"}, "notes_on_the_results": {"notes": ["The remaining notes are on the crystal's structure and ground state.", "In r²SCAN+rVV10, a gap as narrow as this crystal's is often half the real one, or less."]}, "run_times": {"this_property": ["Our DFT code, r²SCAN+rVV10 single point with Bader charges (12 atoms, 120 k-points): 67 s on 4 vCPUs (Intel Xeon)."]}}